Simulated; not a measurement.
{"formula": "Pd2Ga3", "space_group": "P-3m1", "property": "phonon-limited electrical resistivity", "method": {"name": "Harmonic phonons and their coupling to the electrons by linear response in r²SCAN, without spin–orbit coupling, and then the Boltzmann equation, whose result our own script scales to the converged plasma energy", "program": "dft", "known_error": "In our tests it gave 0.35 to 1.6 times the measured resistivities of 37 compounds, and typically 0.85 times."}, "notes": ["The mesh of phonons stands for a supercell 13 Å wide. The electrons' smearing of 0.4 eV, with which the phonons were calculated, can hide a weak charge-density wave. For the sums over the Fermi surface, the phonons and their coupling were interpolated onto a much denser mesh.", "The resistivity that is given without an axis is the inverse of the conductivity's mean over directions, the mean free path is a mean too, and the plasma energy a root mean square.", "The wire is a square one along the best of three directions at right angles, whose walls scatter every electron diffusely. Wires in other directions may differ: in our two tests on cubic metals, they gave up to 7% more in NiAl, and about twice as much in ReO₃.", "In our tests on 20 superconductors, λ in r²SCAN was typically 1.5 times the value inferred from experiment."], "caution": "Some of these results are doubtful; see the notes after them.", "structure": {"cell": {"a": 4.254, "c": 5.174}, "sites": [["Pd", "2d", "1/3", "2/3", 0.1513], ["Ga", "1a", 0, 0, 0], ["Ga", "2d", "1/3", "2/3", 0.6387]], "relaxed_in": "r²SCAN", "starting_structure": "a calculated one from the Alexandria database"}, "values": {"resistivity_300K_microohm_cm": 18, "resistivity_by_axis_300K_microohm_cm": {"a": 16, "c": 26}, "resistivity_rise_300K_percent_per_K": 0.35, "resistivity_77K_microohm_cm": 3.4, "resistivity_of_8nm_wire_along_best_of_three_axes_300K_microohm_cm": 28, "current_weighted_mean_free_path_300K_nm": 9.0, "drude_lifetime_300K_fs": 8.9, "electronic_thermal_conductivity_by_wiedemann_franz_300K_W_per_m_K": 41, "plasma_energy_eV": 5.5, "plasma_energy_by_axis_eV": {"a": 5.9, "c": 4.5}, "root_mean_square_fermi_speed_1e6_m_per_s": 0.81, "states_of_both_spins_at_fermi_level_per_eV_per_atom": 0.29, "electron_phonon_coupling_lambda": 0.44, "transport_electron_phonon_coupling": 0.45, "phonon_energy_below_which_half_of_the_transport_coupling_lies_meV": 12, "phonon_energy_below_which_half_of_the_resistivity_at_77K_lies_meV": 11}, "ground_state": {"method": "r²SCAN", "program": "dft", "energy_above_hull_meV_per_atom": 0, "magnetic_order": "none"}, "notes_on_the_results": {"notes": ["The density of states is averaged over much less than 0.1 eV, and a mean over that range differs from it.", "In μΩ cm, the resistivity is 1207 times the transport coupling, λ_tr, over the square of the plasma energy in eV, times 0.98 for how fully 300 K excites the phonons, and times 1.02 for the rest: the current favours the states that scatter least, and the bands change within kT of the Fermi level. The rise with temperature and the value at 77 K are by Ziman's formula, which at 77 K lay 10 to 80% above the full Boltzmann equation in our tests.", "The mean free path isn't scaled to the converged plasma energy, and its convergence with the mesh for the Fermi surface wasn't checked. With an eighth of the points on the mesh for the Fermi surface, the resistivity comes out within 1%, and the wire's differs by under 1%. The density of states on the mesh for the Fermi surface is 4% below the converged one, so λ is probably about as much too low. The figure that is given for the states at the Fermi level is the converged one, and not the mesh's. The phonons' own mesh wasn't refined. At q = (0.5, 0, 0) and q = (0.5, 0, 0.5) in the reciprocal axes of the cell that is given, where a distortion would double the primitive cell, the phonons are merely interpolated, so an instability there could be missed."]}, "run_times": {"this_property": ["r²SCAN single point, 2 runs (5 atoms): 7 s (135 k-points) and 10 s (1,152 k-points) on 4 vCPUs (Intel Xeon).", "r²SCAN relaxation (5 atoms, 525 k-points, 7 steps): 19 s on 4 vCPUs (Intel Xeon).", "r²SCAN relaxation (5 atoms, 1,152 k-points, 6 steps): 10 s on 16 vCPUs (Intel Xeon).", "r²SCAN DFPT electron–phonon coupling with its ground state, Boltzmann resistivity and Eliashberg equations (5 atoms, 486 k-points, 18-point q-mesh, 9,216-point fine k- and q-mesh): 12 min on 60 vCPUs (Intel Xeon).", "Together these used 12 vCPU-hours."]}}